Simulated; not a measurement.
{"material": "amorphous Ti₄₇Zn₃₄Nb₁₉ oxide", "family": "optical oxide films and glasses", "design": {"base": "Ti", "second": "Zn", "second_percent": 34, "third": "Nb", "third_percent": 19, "fourth": null, "fourth_percent": 0}, "nominal_atomic_percent": {"Nb": 6.9, "O": 63.7, "Ti": 17.06, "Zn": 12.34}, "method": "One cell of this glass, which learned potentials quenched from the melt and DFT then relaxed. One cell's values scatter about the glass's. Springs kept the hot anions from pairing. So fast a quench leaves more disorder than a real glass has, and the composition may really crystallise or unmix. VASP then calculated the cells in r²SCAN+rVV10 at one k-point, without spin. A learned potential proposes how the ions follow a strain or a field, and directions in which it slides are pinned. That can leave one cell's modulus a fifth too high. The moduli are Voigt's averages, an upper bound. Neighbours are counted within 1.32 times the cation's usual distance to its three nearest anions, and their means are over the cations. The mean bond length averages each kind of bond's median. The formation energy is from the elements' crystals and molecules, with no correction. The electrons' responses are plain r²SCAN's. The spectrum is of independent electrons on a finer mesh, with the empty bands raised by HSE06's shift. Tauc's line is fitted where α is 30,000 to 200,000 per cm, and no gap is given where it ends well below the cells' lowest transitions. The index is at 633 nm, from ε∞ in a finite field, with that spectrum's dispersion.", "check_against_measurements": {"summary": "Against measurements on dense films and bulk glasses of oxides and oxynitrides, this method's mean error, and its root-mean-square error in a change, were: density 1% low and 5% (45 cases); Young's modulus 18% low and 21% (29 cases); index 1% high and 3% (34 cases); dielectric constant κ 3% low and 37% (76 cases); Tauc gap 13% low and 23% (31 cases, and 1 with no value). Over amorphous materials of all sorts, they were 1% high and 2% for 50 bond lengths, and 1% high and 13% for 53 coordination numbers. No formation energy or thermal conductivity was compared.", "properties": {"density": {"bar": "met", "least_change_taken_as_resolved": "12%"}, "Young's modulus": {"bar": "missed, with an error in a change of 21% (23% among films), against a bar of 11% and 64% for predicting no change", "least_change_taken_as_resolved": "26%"}, "refractive index": {"bar": "missed, with an error in a change of 4.1% among films, against a bar of 3.5% and 19% for predicting no change", "least_change_taken_as_resolved": "7%"}, "dielectric constant κ": {"bar": "missed, with an error in a change of 37% (45% among films), against a bar of 15% and 90% for predicting no change", "least_change_taken_as_resolved": "57%"}, "Tauc gap": {"bar": "missed, with an error in a change of 23%, against a bar of 9% and 39% for predicting no change", "least_change_taken_as_resolved": "26%"}, "mean bond length": {"bar": "missed, with an error in a change of 2.7% among films, against a bar of 2% and 22% for predicting no change", "least_change_taken_as_resolved": "4%"}, "mean coordination number": {"bar": "missed, with an error in a change of 13% (15% among films), against a bar of 10% and 69% for predicting no change", "least_change_taken_as_resolved": "17%"}}}, "atoms_in_the_cell": {"Nb": 6, "O": 61, "Ti": 17, "Zn": 12}, "density_g_per_cm3": 4.714, "youngs_modulus_gpa": 123.178, "mean_coordination": 5.429, "mean_bond_length_angstrom": 1.968, "formation_energy_ev_per_atom": -2.784, "bulk_modulus_gpa": 113.321, "shear_modulus_gpa": 46.7, "failures": [], "structure_from_the_learned_potential": {"cubic_cell_side_angstrom": 10.339, "positions_angstrom": {"Nb": [[10.166, 8.954, 5.966], [4.165, 8.096, 5.044], [4.589, 7.246, 1.935], [7.52, 10.186, 7.822], [5.155, 2.396, 7.332], [4.613, 5.107, 9.515]], "O": [[9.08, 8.852, 7.621], [3.296, 1.646, 0.139], [5.437, 8.684, 3.533], [8.018, 4.949, 1.106], [0.894, 2.242, 10.247], [2.886, 7.217, 0.819], [8.406, 3.325, 3.356], [0.531, 8.008, 0.83], [8.023, 4.104, 8.229], [0.929, 7.448, 6.234], [0.824, 4.67, 4.341], [1.37, 2.156, 7.77], [3.045, 9.537, 9.52], [9.126, 1.403, 8.266], [1.6, 5.034, 7.256], [10.108, 4.912, 9.763], [1.143, 10.221, 6.593], [3.326, 9.783, 4.469], [1.48, 0.254, 1.774], [6.33, 1.264, 8.573], [6.764, 4.803, 5.079], [6.011, 6.218, 2.941], [6.836, 2.473, 6.328], [6.37, 5.713, 9.321], [5.988, 3.368, 2.497], [5.797, 1.309, 3.823], [5.829, 7.11, 5.59], [8.704, 5.864, 6.301], [0.257, 9.178, 4.095], [3.057, 3.582, 2.332], [5.753, 8.078, 0.734], [6.466, 10.04, 6.362], [8.582, 6.035, 3.541], [3.446, 6.427, 5.842], [8.419, 8.328, 5.019], [0.848, 1.72, 4.777], [4.658, 5.519, 0.976], [1.249, 7.165, 8.87], [3.94, 6.645, 8.499], [8.27, 8.223, 1.823], [0.718, 10.183, 9.61], [4.239, 2.143, 5.653], [8.513, 2.125, 0.837], [2.537, 4.809, 9.847], [9.012, 0.427, 6.014], [0.525, 2.784, 2.353], [0.767, 5.563, 1.811], [3.757, 1.117, 7.912], [3.484, 1.347, 2.869], [3.723, 8.761, 6.777], [4.939, 4.364, 7.179], [3.343, 7.061, 3.493], [8.252, 0.706, 3.315], [9.539, 3.218, 5.976], [4.928, 3.232, 9.274], [8.402, 9.995, 10.041], [6.022, 0.671, 1.41], [3.69, 9.227, 1.797], [8.532, 7.176, 9.696], [4.094, 4.428, 4.376], [6.453, 8.901, 8.754]], "Ti": [[2.177, 2.147, 1.573], [8.184, 5.37, 9.613], [2.246, 0.971, 9.108], [4.843, 10.286, 2.783], [9.618, 1.122, 9.953], [7.197, 4.86, 2.786], [4.485, 2.773, 3.621], [0.09, 1.564, 6.556], [1.466, 6.162, 0.19], [2.05, 9.109, 0.74], [10.225, 3.164, 4.009], [4.981, 5.316, 5.641], [7.957, 3.997, 6.482], [7.674, 6.69, 5.01], [7.476, 8.462, 0.196], [7.358, 1.87, 2.302], [2.312, 6.646, 7.453]], "Zn": [[10.122, 8.398, 9.232], [4.53, 8.596, 8.604], [3.159, 0.357, 6.209], [2.342, 5.225, 3.221], [9.668, 6.86, 2.076], [7.282, 0.908, 5.062], [0.258, 5.548, 5.923], [1.613, 0.154, 3.709], [9.837, 3.819, 1.07], [8.854, 9.277, 3.249], [5.269, 1.511, 10.22], [1.126, 3.838, 8.763]]}}, "structure_relaxed_by_dft": {"cubic_cell_side_angstrom": 10.332, "positions_angstrom": {"Nb": [[10.141, 8.921, 5.959], [4.15, 8.098, 5.047], [4.6, 7.247, 1.943], [7.545, 10.19, 7.82], [5.18, 2.396, 7.36], [4.628, 5.111, 9.512]], "O": [[9.085, 8.828, 7.626], [3.298, 1.655, 0.13], [5.438, 8.686, 3.556], [7.971, 4.913, 1.075], [0.901, 2.243, 10.234], [2.907, 7.197, 0.808], [8.393, 3.345, 3.348], [0.546, 7.999, 0.849], [8.027, 4.099, 8.215], [0.927, 7.431, 6.249], [0.827, 4.651, 4.343], [1.369, 2.132, 7.756], [3.069, 9.521, 9.503], [9.129, 1.386, 8.255], [1.584, 4.993, 7.246], [10.114, 4.921, 9.761], [1.141, 10.206, 6.545], [3.327, 9.793, 4.428], [1.491, 0.249, 1.766], [6.341, 1.267, 8.595], [6.73, 4.797, 5.081], [6.031, 6.253, 3.0], [6.814, 2.492, 6.319], [6.377, 5.754, 9.278], [5.979, 3.355, 2.514], [5.789, 1.298, 3.84], [5.796, 7.099, 5.609], [8.679, 5.857, 6.252], [0.221, 9.11, 4.072], [3.034, 3.581, 2.34], [5.761, 8.065, 0.741], [6.44, 10.065, 6.388], [8.576, 6.031, 3.511], [3.412, 6.436, 5.847], [8.377, 8.315, 5.042], [0.818, 1.695, 4.748], [4.711, 5.512, 0.989], [1.269, 7.159, 8.885], [3.95, 6.641, 8.477], [8.257, 8.225, 1.817], [0.736, 10.173, 9.598], [4.215, 2.176, 5.63], [8.517, 2.124, 0.838], [2.564, 4.806, 9.829], [8.984, 0.41, 6.026], [0.511, 2.775, 2.341], [0.772, 5.563, 1.818], [3.764, 1.14, 7.895], [3.495, 1.362, 2.854], [3.74, 8.797, 6.76], [4.877, 4.354, 7.196], [3.325, 7.077, 3.483], [8.257, 0.734, 3.339], [9.53, 3.202, 5.968], [4.987, 3.238, 9.282], [8.416, 9.985, 10.024], [6.039, 0.667, 1.423], [3.716, 9.216, 1.78], [8.554, 7.165, 9.698], [4.091, 4.477, 4.333], [6.481, 8.879, 8.753]], "Ti": [[2.172, 2.147, 1.579], [8.171, 5.367, 9.595], [2.259, 0.963, 9.101], [4.828, 10.289, 2.814], [9.618, 1.119, 9.953], [7.169, 4.853, 2.757], [4.465, 2.765, 3.674], [0.086, 1.548, 6.544], [1.468, 6.14, 0.192], [2.085, 9.089, 0.732], [10.209, 3.158, 4.0], [4.95, 5.311, 5.655], [7.964, 4.027, 6.46], [7.614, 6.688, 4.948], [7.478, 8.443, 0.182], [7.351, 1.871, 2.3], [2.306, 6.596, 7.463]], "Zn": [[10.134, 8.39, 9.237], [4.559, 8.579, 8.574], [3.161, 0.405, 6.166], [2.345, 5.239, 3.232], [9.713, 6.915, 2.128], [7.269, 0.932, 5.073], [0.245, 5.541, 5.917], [1.577, 0.108, 3.693], [9.822, 3.839, 1.082], [8.773, 9.275, 3.269], [5.272, 1.511, 10.245], [1.118, 3.808, 8.77]]}}, "run_times": ["melt and quench on the learned potential PET-MAD-S 1.6, 6 runs (96 to 100 atoms): 3,799 to 6,730 s each on 4 vCPUs (AMD EPYC, Intel Xeon).", "r²SCAN+rVV10 relaxation in VASP, 6 runs (96 to 100 atoms): 653 to 6,330 s each on 16 vCPUs (AMD EPYC, Intel Xeon).", "r²SCAN response to a field in VASP, 4 runs (96 to 100 atoms): 1,853 to 3,252 s each on 16 vCPUs (AMD EPYC, Intel Xeon).", "r²SCAN+rVV10 force constants in VASP, 4 runs (96 to 100 atoms): 1,190 to 1,675 s each on 16 vCPUs (AMD EPYC, Intel Xeon).", "r²SCAN+rVV10 elastic constants in VASP, 6 runs (96 to 100 atoms): 1,774 to 3,761 s each on 16 vCPUs (AMD EPYC, Intel Xeon).", "HSE06 levels in VASP, 4 runs (96 to 100 atoms): 187 to 382 s each on 16 vCPUs (AMD EPYC, Intel Xeon).", "r²SCAN optical spectrum in VASP, 4 runs (96 to 100 atoms): 578 to 709 s each on 16 vCPUs (Intel Xeon)."]}